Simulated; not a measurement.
{"formula": "La2YRh4Ge3", "space_group": "P-4m2", "property": "plasma frequency and Fermi velocity", "method": {"name": "r²SCAN", "program": "The DFT code and BoltzTraP2 26.3.1", "known_error": "In our tests on 28 metals, its plasma frequencies missed the measured ones by 13% in the median and were mostly too high, most of all in the magnets Fe and FeSn, at 1.7 and 2.6 times the measured."}, "notes": ["BoltzTraP2 interpolated the bands from 270 irreducible k-points. The sums over the Fermi surface are at 300 K, without spin–orbit coupling. The plasma frequency is Drude's, unscreened. All electrons are taken to have one mean free path λ, which isn't calculated. Correlations that make electrons heavier are left out."], "structure": {"cell": {"a": 4.217, "c": 11.143}, "sites": [["La", "2g", 0, 0.5, 0.2671], ["Y", "1a", 0, 0, 0], ["Rh", "1c", 0.5, 0.5, 0.5], ["Rh", "1d", 0, 0, 0.5], ["Rh", "2g", 0, 0.5, 0.8413], ["Ge", "1b", 0.5, 0.5, 0], ["Ge", "2g", 0, 0.5, 0.6184]], "relaxed_in": "r²SCAN", "starting_structure": "a calculated one from the Alexandria database"}, "values": {"plasma_frequency_eV": 3.24, "rms_fermi_velocity_1e5_m_per_s": 4.05, "resistivity_times_mean_free_path_1e-16_ohm_m2": 19.6, "lowest_plasma_frequency_eV": 3.05, "highest_plasma_frequency_eV": 3.33, "resistivity_times_mean_free_path_along_best_axis_1e-16_ohm_m2": 17.6, "resistivity_times_mean_free_path_along_worst_axis_1e-16_ohm_m2": 25.5}, "ground_state": {"method": "r²SCAN", "program": "dft", "energy_above_hull_meV_per_atom": 35, "magnetic_order": "none"}, "notes_on_the_results": {"notes": ["The plasma frequency is 3.33 eV in the ab plane and 3.05 along c, with a root mean square of 3.24. On their own k-mesh, these sums have 0.48 states per eV and atom at the Fermi level.", "The resistivity times λ is 17.6 × 10⁻¹⁶ Ω m² in the ab plane and 25.5 along c, with a harmonic mean of 19.6."]}, "run_times": {"this_property": ["r²SCAN single point with band energies (10 atoms, 256 k-points, bands at 50 k-points): 20 s on 4 vCPUs (AMD EPYC).", "r²SCAN single point with band energies, 4 runs (10 atoms, 256 k-points): from 13 s (bands at 105 k-points) to 32 s (bands at 320 k-points) on 16 vCPUs (AMD EPYC), summing to 86 s.", "BoltzTraP2, band interpolation and Boltzmann transport, 3 runs (10 atoms, 6 bands): from 2 s (50 irreducible k-points) to 3 s (270 irreducible k-points) on 4 vCPUs (AMD EPYC), summing to 7 s.", "Together these used 25 vCPU-minutes."]}}